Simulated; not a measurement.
{"material": "Re(0001) on Si-ended W₅Si₃(110) (W₅Si₃ structure)", "family": "metal films on silicides and a germanide", "design": {"metal": "Re(0001)", "substrate": "W5Si3(110):Si"}, "interface": "Re(0001) on Si-ended W₅Si₃(110) (W₅Si₃ structure)", "metal_structure": "hcp", "model": "A clean film on a clean face, at 0 K. It is strained to a common cell with at least six of its atoms to a layer, and never to a smaller one or a multiple of that, even where the two lattices match, so it usually meets the face at many different sites. The work of adhesion is the work to part them, or twice the metal's surface energy if that is less. The contact angle follows from it by the Young–Dupré equation.", "method": "r²SCAN+rVV10 with PAW at 450 eV, in the DFT code. The learned potential PET-MAD searched for the face's reconstruction and the film's placing, and DFT relaxed the lowest that it found, with the ceramic's lower half held and the film's outer layers rigid. There is no dipole correction. Each material's crystal and surface energy, and an insulator's band edges, were calculated once beforehand, and aren't among this design's timed runs.", "check_against_measurements": {"summary": "No measurement of wetting was found for these crystals, so the values are unchecked. On insulating oxides and halides, the same method's changes were 0.73 J/m² off, against 0.84 for predicting none.", "properties": {}}, "warnings": ["This face's ending names its highest atoms, or an ionic crystal's highest cation, which needn't make up its whole outer plane."], "work_of_adhesion_J_per_m2": 4.35, "work_to_part_J_per_m2": 4.35, "work_to_part_before_sides_relax_J_per_m2": 5.0, "work_to_part_by_PET_MAD_J_per_m2": 3.72, "given_back_as_sides_relax_J_per_m2": {"film": 0.42, "ceramic": 0.23}, "contact_angle_degrees": 69, "metal_surface_energy_J_per_m2": 3.21, "ceramic_surface_energy_mean_of_both_faces_J_per_m2": 2.75, "first_layer_above_highest_ceramic_atom_angstrom": 1.75, "first_layer_to_nearest_ceramic_atom": {"Re–W": {"least_angstrom": 2.68, "mean_angstrom": 3.12, "film_atoms": 10, "film_atoms_near_the_least": 5, "near_means_within_angstrom": 0.35}, "Re–Si": {"least_angstrom": 2.37, "mean_angstrom": 2.53, "film_atoms": 10, "film_atoms_near_the_least": 9, "near_means_within_angstrom": 0.35}}, "in_the_top_angstrom_of_a_cell_of_the_bare_face": "3 Si", "area_angstrom2": 66.9, "film_principal_strains": [0.0573, -0.035], "angle_as_laid_between_film_shortest_in_plane_bond_and_face_shortest_repeat_degrees": 14.1, "k_mesh": [4, 3, 1], "crystals": ["W₅Si₃ is indexed in I4/mcm, with a = 9.601 Å, c = 4.930 Å, as DFT relaxed it. It started from the Materials Project's entry mp-31219, which PET-MAD relaxed first."], "structure_relaxed_by_PET_MAD": {"cell_angstrom": [[-5.54, 4.634, 0.0], [-3.366, -9.269, 0.0], [0.0, 0.0, 31.988]], "elements": ["W", "W", "W", "W", "Si", "Si", "W", "W", "W", "W", "Si", "Si", "Si", "Si", "W", "W", "W", "W", "W", "W", "W", "W", "Si", "Si", "W", "W", "W", "W", "Si", "Si", "Si", "Si", "W", "W", "W", "W", "Si", "Si", "W", "W", "W", "W", "Si", "Si", "Si", "Si", "W", "W", "W", "W", "W", "W", "W", "W", "Si", "Si", "W", "W", "W", "W", "Si", "Si", "Si", "Si", "Re", "Re", "Re", "Re", "Re", "Re", "Re", "Re", "Re", "Re", "Re", "Re", "Re", "Re", "Re", "Re", "Re", "Re", "Re", "Re", "Re", "Re", "Re", "Re", "Re", "Re", "Re", "Re", "Re", "Re", "Re", "Re", "Re", "Re", "Re", "Re", "Re", "Re", "Re", "Re"], "positions_angstrom": [[-5.246, -0.719, 5.769], [-6.928, -5.353, 5.769], [-2.821, -1.599, 5.77], [-4.504, -6.233, 5.77], [-4.874, -3.477, 5.5], [-3.191, 1.157, 5.5], [-2.607, -4.3, 6.568], [-0.924, 0.335, 6.568], [-7.139, -2.654, 6.569], [-5.456, 1.98, 6.569], [-6.193, -0.375, 7.984], [-7.876, -5.01, 7.984], [-1.869, -1.943, 7.984], [-3.552, -6.577, 7.984], [-4.454, -2.325, 7.965], [-2.771, 2.309, 7.965], [-5.29, -4.625, 7.967], [-3.608, 0.009, 7.967], [-7.111, -2.663, 9.3], [-5.428, 1.971, 9.3], [-2.635, -4.288, 9.299], [-0.952, 0.346, 9.299], [-4.873, -3.475, 10.248], [-3.19, 1.16, 10.248], [-2.744, -1.626, 10.334], [-4.427, -6.26, 10.334], [-5.319, -0.691, 10.335], [-7.002, -5.326, 10.335], [-0.421, -1.159, 11.352], [-2.104, -5.793, 11.352], [-1.262, -3.476, 11.352], [-2.945, -8.11, 11.352], [-6.146, -3.012, 12.376], [-4.469, 1.622, 12.369], [-3.593, -3.938, 12.373], [-1.913, 0.697, 12.373], [-4.031, -1.16, 12.497], [-5.719, -5.796, 12.486], [-1.779, -1.972, 13.37], [-3.467, -6.613, 13.378], [-6.281, -0.351, 13.37], [-7.966, -4.964, 13.383], [-7.02, -2.692, 14.782], [-5.329, 1.94, 14.762], [-2.718, -4.278, 14.764], [-1.06, 0.388, 14.777], [-5.293, -4.638, 14.792], [-3.609, 0.005, 14.822], [-4.429, -2.318, 14.829], [-6.151, -6.934, 14.798], [-6.166, -0.369, 16.064], [-7.921, -4.99, 16.08], [-1.834, -1.935, 16.035], [-3.574, -6.616, 16.11], [-3.943, -1.116, 17.383], [-5.783, -5.781, 17.42], [-3.609, -4.031, 17.172], [-1.973, 0.839, 17.214], [-6.014, -3.058, 17.173], [-4.508, 1.676, 17.212], [-1.335, -3.506, 18.0], [-2.806, -8.139, 18.063], [-6.09, 3.579, 18.064], [-7.55, -1.233, 17.963], [-2.131, -0.137, 19.865], [-3.826, -2.381, 19.636], [-5.248, -4.674, 19.658], [-3.338, 2.217, 19.601], [-5.011, -0.096, 19.729], [-6.672, -2.444, 19.898], [-8.092, -4.826, 20.086], [-6.267, 2.193, 20.023], [-8.044, 0.007, 19.923], [-4.009, -7.038, 19.884], [-2.046, 1.47, 21.963], [-3.657, -0.836, 21.947], [-5.162, -3.121, 21.955], [-6.617, -5.454, 22.066], [-4.804, 1.502, 22.016], [-6.479, -0.786, 21.976], [-8.061, -3.113, 22.041], [-6.26, 3.832, 22.105], [-2.314, -3.088, 22.06], [-3.86, -5.437, 22.016], [-2.118, -0.06, 24.262], [-3.682, -2.377, 24.262], [-5.245, -4.694, 24.262], [-3.443, 2.257, 24.262], [-5.007, -0.06, 24.262], [-6.57, -2.377, 24.262], [-8.134, -4.694, 24.262], [-6.332, 2.257, 24.262], [-7.896, -0.06, 24.262], [-3.92, -7.011, 24.262], [-2.038, 1.485, 26.488], [-3.602, -0.832, 26.488], [-5.166, -3.15, 26.488], [-6.73, -5.467, 26.488], [-4.927, 1.485, 26.488], [-6.491, -0.832, 26.488], [-8.055, -3.15, 26.488], [-6.253, 3.802, 26.488], [-2.277, -3.15, 26.488], [-3.84, -5.467, 26.488]]}, "structure_relaxed_by_DFT": {"cell_angstrom": [[-5.54, 4.634, 0.0], [-3.366, -9.269, 0.0], [0.0, 0.0, 31.988]], "elements": ["W", "W", "W", "W", "Si", "Si", "W", "W", "W", "W", "Si", "Si", "Si", "Si", "W", "W", "W", "W", "W", "W", "W", "W", "Si", "Si", "W", "W", "W", "W", "Si", "Si", "Si", "Si", "W", "W", "W", "W", "Si", "Si", "W", "W", "W", "W", "Si", "Si", "Si", "Si", "W", "W", "W", "W", "W", "W", "W", "W", "Si", "Si", "W", "W", "W", "W", "Si", "Si", "Si", "Si", "Re", "Re", "Re", "Re", "Re", "Re", "Re", "Re", "Re", "Re", "Re", "Re", "Re", "Re", "Re", "Re", "Re", "Re", "Re", "Re", "Re", "Re", "Re", "Re", "Re", "Re", "Re", "Re", "Re", "Re", "Re", "Re", "Re", "Re", "Re", "Re", "Re", "Re", "Re", "Re"], "positions_angstrom": [[-5.246, -0.719, 5.769], [-6.928, -5.353, 5.769], [-2.821, -1.599, 5.77], [-4.504, -6.233, 5.77], [-4.874, -3.477, 5.5], [-3.191, 1.157, 5.5], [-2.607, -4.3, 6.568], [-0.924, 0.335, 6.568], [-7.139, -2.654, 6.569], [-5.456, 1.98, 6.569], [-6.193, -0.375, 7.984], [-7.876, -5.01, 7.984], [-1.869, -1.943, 7.984], [-3.552, -6.577, 7.984], [-4.454, -2.325, 7.965], [-2.771, 2.309, 7.965], [-5.29, -4.625, 7.967], [-3.608, 0.009, 7.967], [-7.111, -2.663, 9.3], [-5.428, 1.971, 9.3], [-2.635, -4.288, 9.299], [-0.952, 0.346, 9.299], [-4.873, -3.475, 10.248], [-3.19, 1.16, 10.248], [-2.744, -1.626, 10.334], [-4.427, -6.26, 10.334], [-5.319, -0.691, 10.335], [-7.002, -5.326, 10.335], [-0.421, -1.159, 11.352], [-2.104, -5.793, 11.352], [-1.262, -3.476, 11.352], [-2.945, -8.11, 11.352], [-6.157, -3.015, 12.379], [-4.47, 1.626, 12.368], [-3.586, -3.944, 12.375], [-1.908, 0.691, 12.371], [-4.033, -1.165, 12.482], [-5.712, -5.799, 12.48], [-1.788, -1.967, 13.354], [-3.472, -6.617, 13.366], [-6.271, -0.343, 13.342], [-7.957, -4.981, 13.362], [-7.019, -2.687, 14.758], [-5.336, 1.938, 14.744], [-2.714, -4.275, 14.751], [-1.049, 0.379, 14.761], [-5.298, -4.639, 14.779], [-3.606, 0.003, 14.776], [-4.426, -2.314, 14.798], [-6.141, -6.936, 14.788], [-6.176, -0.372, 16.032], [-7.91, -5.001, 16.055], [-1.819, -1.926, 16.039], [-3.563, -6.635, 16.087], [-3.955, -1.104, 17.325], [-5.742, -5.792, 17.37], [-3.613, -4.022, 17.141], [-1.973, 0.807, 17.189], [-5.996, -3.034, 17.136], [-4.467, 1.627, 17.174], [-1.318, -3.522, 17.962], [-2.767, -8.127, 18.017], [-6.039, 3.567, 18.041], [-7.553, -1.214, 17.928], [-2.128, -0.136, 19.845], [-3.855, -2.346, 19.596], [-5.273, -4.648, 19.612], [-3.362, 2.237, 19.534], [-5.013, -0.082, 19.736], [-6.698, -2.421, 19.872], [-8.141, -4.8, 20.047], [-6.294, 2.184, 19.997], [-8.056, 0.035, 19.889], [-4.036, -7.02, 19.801], [-2.052, 1.524, 21.889], [-3.63, -0.777, 21.914], [-5.17, -3.078, 21.884], [-6.639, -5.401, 21.974], [-4.808, 1.572, 21.946], [-6.486, -0.724, 21.916], [-8.071, -3.055, 21.975], [-6.264, 3.884, 22.041], [-2.334, -3.042, 21.973], [-3.871, -5.4, 21.929], [-2.161, -0.062, 24.185], [-3.725, -2.379, 24.185], [-5.289, -4.696, 24.185], [-3.487, 2.255, 24.185], [-5.05, -0.062, 24.185], [-6.614, -2.379, 24.185], [-8.178, -4.696, 24.185], [-6.376, 2.255, 24.185], [-7.939, -0.062, 24.185], [-3.963, -7.013, 24.185], [-2.082, 1.483, 26.41], [-3.646, -0.834, 26.41], [-5.209, -3.152, 26.41], [-6.773, -5.469, 26.41], [-4.971, 1.483, 26.41], [-6.535, -0.834, 26.41], [-8.098, -3.152, 26.41], [-6.296, 3.8, 26.41], [-2.32, -3.152, 26.41], [-3.884, -5.469, 26.41]]}, "run_times": ["search of a film's placings with PET-MAD (104 atoms): 61 s on 16 vCPUs (AMD EPYC).", "r²SCAN+rVV10 relaxation of a slab, 5 runs (40 to 104 atoms): 35 to 303 s each on 16 vCPUs (AMD EPYC, Intel Xeon)."]}